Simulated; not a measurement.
{"formula": "Cu2Cr2O7", "space_group": "Fdd2", "property": "magnetic ordering temperature, exchange couplings and magnons", "method": {"name": "r²SCAN linear response, with a classical Monte Carlo", "program": "The DFT code and UppASD 6.0.2", "known_error": "On insulators it came within a fifth of the measured ordering temperature for 10 of 16 in our first test, but within a quarter for only 3 of 11 in a second, where it gave 0.5 to 5 times the measured one."}, "notes": ["The spins are turned slightly, with all the electrons free to relax, and the energy is mapped on E = −Σ J e·e over pairs of unit vectors, so a positive J favours parallel spins.", "The response is on a k-mesh of 324 points, with 232 empty bands and a smearing of 0.1 eV.", "The response leaves out the U with which the crystal was relaxed.", "The Curie–Weiss temperature is much rougher than an ordering temperature, and can have the wrong sign where couplings compete.", "An element's sites are numbered as they come in the structure.", "The remaining notes are on the crystal's structure and ground state.", "In our tests on ten oxides and oxychlorides of divalent Cu, the gap in r²SCAN with a U missed measured ones by 0.4 eV on average, and was from 1.0 too narrow to 0.4 too wide.", "r²SCAN+U can choose the wrong magnetic order, or give one to a crystal that really has none."], "caution": "Some of these results are doubtful; see the notes after them.", "structure": {"cell": {"a": 8.2, "b": 20.392, "c": 6.447}, "sites": [["Cu", "16b", 0.1021, 0.0822, 0], ["Cr", "16b", 0.0965, 0.3017, 0.7405], ["O", "8a", 0, 0, 0.405], ["O", "16b", 0.075, 0.3529, 0.5284], ["O", "16b", 0.067, 0.2439, 0.273], ["O", "16b", 0.0822, 0.089, 0.7001]], "relaxed_in": "r²SCAN+U (U = 3 eV on Cu and 1 eV on Cr)", "starting_structure": "a guess, made by putting other elements into another crystal's structure, and relaxing or resizing it with learned potentials"}, "values": {"curie_temperature_K": null}, "ground_state": {"method": "r²SCAN+U", "program": "dft", "energy_above_hull_meV_per_atom": 62, "magnetic_order": "ferrimagnetic"}, "notes_on_the_results": {"notes": ["Since this calculation closes the gap, none of the figures below is given as a value.", "In this calculation it is a metal, although the ground state has a gap, so what follows are a metal's couplings and may be far from the insulator's. Its spins are Cr 0.59 μB, within atomic spheres. The moments on Cu (0.50 μB) and O2 (0.11 μB) count as induced, and not as spins.", "The chief couplings in meV, each with the first atom's number of such neighbours: Cr–Cr +35.8 (1 at 3.28 Å), +6.0 (2 at 3.97 Å), +10.0 (2 at 4.16 Å), +2.9 (2 at 5.22 Å), +1.6 (2 at 5.22 Å), +1.3 (2 at 5.37 Å), +2.7 (2 at 6.46 Å).", "All of one atom's couplings add up to: Cr +96.1 meV. The model fades them out between 7 and 14 Å, and each sum is of the faded ones, though the chief couplings are given whole.", "In the model this order is stable against every small turn, so no spiral, canting or other order lies lower.", "In a classical Monte Carlo (UppASD) it orders at 266 K, against 372 K in mean field. Moments this small change their size as they turn, which the model leaves out, so the temperatures may be wrong by a factor of two or more. The Curie–Weiss temperature is +372 K.", "Magnons, by UppASD's linear spin-wave theory without anisotropy: their band is 498 meV wide, and no stiffness is given for the long waves, since it would rest on the net moment, and these spins don't add up to the crystal's. The higher magnons would be broadened by the electrons' spin flips. The model holds these small moments at a fixed size, so its magnons may be far off."]}, "run_times": {"this_property": ["r²SCAN single point (22 atoms, 75 k-points, spin-polarised, light settings): 90 s on 4 vCPUs (AMD EPYC).", "r²SCAN single point with exchange couplings (22 atoms, 324 k-points, spin-polarised): 1.7 h on 16 vCPUs (AMD EPYC).", "UppASD, classical Heisenberg Monte Carlo temperature scan with the model's ground state and spin waves (4 spins and 356 couplings per cell, supercells of some thousands of spins): 21 s on 16 vCPUs (AMD EPYC).", "Together these used 27 vCPU-hours."]}}